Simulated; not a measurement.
{"formula": "NiAlS2", "space_group": "I2_12_12_1", "property": "dielectric response", "method": {"name": "r²SCAN+U (U = 2.4 eV on Ni) finite displacements for the vibrations and the Born charges, by forces and Berry phases, and HSE06 perturbation theory for the electronic permittivity, at 0 K, in its magnetic order", "program": "dft", "known_error": "In our tests of this method on magnetic insulators in which HSE06 gave a value, most of them with a U, the electronic permittivity was typically 5% from the measured one (12 crystals, whose mean errors reached 10%), and the static one typically 7% (15, many measured at room temperature, whose mean errors reached 21%)."}, "notes": ["Perturbation theory here doesn't take r²SCAN with spin, so the electronic permittivity is HSE06's, on the same structure.", "The indices and the reflectance, at normal incidence, hold well below the gap and above the vibrations, and the polarisability is by Clausius and Mossotti's relation. A single permittivity is a mean over directions, and the single index and the reflectance follow from the mean electronic permittivity. The principal indices are listed lowest first, and the birefringence is their spread.", "Tensors have x along a and y in the plane of a and b.", "The listed frequencies are harmonic, at Γ and transverse, with each degenerate set given once. Stability away from Γ wasn't calculated.", "The static permittivity is for a cell that keeps its shape, so it leaves out any part from a piezoelectric strain.", "The remaining notes are on the crystal's structure and ground state.", "r²SCAN's large moments can open a gap in a chalcogenide or pnictide of Fe, Co or Ni that is really a metal, as FeSe is, though a real gap may also be over twice as wide.", "r²SCAN can choose the wrong magnetic order, or give one to a crystal that really has none."], "caution": "Some of these results are doubtful; see the notes after them.", "structure": {"cell": {"a": 5.114, "b": 5.395, "c": 10.299}, "sites": [["Ni", "4c", 0, 0.25, 0.112], ["Al", "4c", 0, 0.25, 0.6289], ["S", "4a", 0.7606, 0, 0.25], ["S", "4b", 0.25, 0.9901, 0]], "relaxed_in": "r²SCAN", "starting_structure": "a calculated one from the Alexandria database"}, "values": {"static_permittivity": 7.8, "electronic_permittivity": 6.01, "ionic_permittivity": 1.79, "refractive_index": 2.45, "principal_refractive_indices": [2.387, 2.448, 2.517], "birefringence": 0.129, "reflectance_below_the_gap": 0.177, "electronic_polarisability_Å3_per_formula_unit": 11.0, "static_permittivity_tensor": [[7.74, 0, 0.39], [0, 7.57, 0], [0.39, 0, 8.09]], "electronic_permittivity_tensor": [[5.76, 0, 0.19], [0, 5.99, 0], [0.19, 0, 6.27]], "born_charges_e": [{"site": "Ni", "mean": 0.5, "tensor": [[0.52, 0.11, 0.03], [0.1, 0.47, 0.09], [0.03, 0.01, 0.52]]}, {"site": "Al", "mean": 2.66, "tensor": [[2.67, 0.01, -0.01], [0.13, 2.6, 0.11], [-0.02, 0.08, 2.7]]}, {"site": "S1", "mean": -1.57, "tensor": [[-2.13, 0, 0.37], [0, -1.5, 0], [0.36, 0, -1.08]]}, {"site": "S2", "mean": -1.63, "tensor": [[-1.18, 0, -0.41], [0, -1.41, 0], [-0.21, 0, -2.3]]}, {"site": "S3", "mean": -1.56, "tensor": [[-1.54, 0.56, 0], [0.57, -1.62, 0.36], [-0.08, 0.26, -1.52]]}], "infrared_active_frequencies_cm-1": [88, 93, 112, 129, 156, 160, 218, 227, 263, 267, 278, 280, 286, 315, 359, 432, 435, 439, 440, 442, 443], "permittivity_that_each_adds": [0.04, 0.01, 0.0, 0.03, 0.0, 0.0, 0.02, 0.01, 0.0, 0.1, 0.05, 0.04, 0.11, 0.0, 0.0, 0.1, 0.04, 0.12, 0.45, 0.3, 0.37], "other_optical_frequencies_cm-1": [], "highest_polar_longitudinal_frequency_cm-1": 493}, "ground_state": {"method": "r²SCAN", "program": "dft", "energy_above_hull_meV_per_atom": 52, "magnetic_order": "ferromagnetic"}, "notes_on_the_results": {"notes": ["In r²SCAN the gap is under 0.3 eV, so the crystal was relaxed again in r²SCAN+U, with a U of 2.4 eV on Ni. These results are for that crystal, and the structure that is given is the one from which it began. The new cell is 3.8% larger, with the space group C2, and its gap on the k-mesh is 1.34 eV. Any axes, sites and symmetries in these results are that group's.", "Of the 1.79 that the ions add to the mean permittivity, 0.45 comes from the vibration at 440 cm⁻¹ (kinetic energy 52% S and 48% Al), 0.37 from that at 443 cm⁻¹ (53% Al and 47% S) and 0.30 from that at 442 cm⁻¹ (53% Al and 47% S). The lowest vibration that adds 0.1 or more is at 286 cm⁻¹ (85% S and 12% Ni), and adds 0.11. The polar vibrations' mean frequency, weighted by what each adds and taken over inverse squares, is 384 cm⁻¹. That leaves out those under 218 cm⁻¹, which together add only 0.08.", "The lowest optical vibration's kinetic energy is 78% Ni and 18% S, and the highest one's 53% Al and 47% S.", "In r²SCAN+U the crystal relaxed again into space group C2. So the given structure's own values may differ.", "Where the gap without exact exchange is narrow or closed, as it is here, HSE06's electronic permittivity can be far off.", "For comparison, the crystal was relaxed again and calculated wholly in PBEsol, with a U of 6.2 eV on Ni. Against the new cell's, its volume there is 0.3% larger, and its space group is I-42d. Its gap on the k-mesh is then 1.46 eV. That gives a mean electronic permittivity of 6.21 and a static one of 7.97, with the lowest vibration at 84 cm⁻¹. That relaxation, and any run in PBEsol with phonons or Berry phases, count in this record's times, but not in its values.", "The remaining notes are on the crystal's structure and ground state.", "The crystal's relaxation began in space group I-42d with 8 atoms in the primitive cell, and didn't keep that symmetry."]}, "run_times": {"this_property": ["r²SCAN+U single point, 5 runs (spin-polarised): from 24 s (16 atoms, 25 k-points, light settings) to 50 s (16 atoms, 50 k-points) on 4 vCPUs (Intel Xeon), summing to 3.2 min.", "r²SCAN+U single point (16 atoms, 144 k-points, spin-polarised): 49 s on 16 vCPUs (Intel Xeon).", "r²SCAN+U search for the lowest filling of the orbitals, 2 runs (16 atoms, 15 k-points, spin-polarised, light settings): 53 s to 4.9 min each on 4 vCPUs (Intel Xeon).", "r²SCAN+U relaxation (16 atoms, 50 k-points, spin-polarised, 8 steps): 43 s on 16 vCPUs (Intel Xeon).", "r²SCAN+U single point with band energies, 2 runs (8 atoms, 245 k-points, spin-polarised): 9 s (bands at 10 k-points) and 34 s (bands at 130 k-points) on 16 vCPUs (Intel Xeon).", "r²SCAN+U finite-difference Γ-point phonons with their ground state (8 atoms, 147 k-points, spin-polarised): 6.6 min on 16 vCPUs (Intel Xeon).", "r²SCAN+U single point with Berry-phase polarisation, 25 runs (8 atoms, 7×7×7 k-mesh, spin-polarised): 21 to 64 s each on 16 vCPUs (Intel Xeon), summing to 17 min.", "HSE06 single point (8 atoms, 60 k-points, spin-polarised): 7.0 min on 16 vCPUs (Intel Xeon).", "HSE06 DFPT permittivity and Born charges with their ground state (8 atoms, 60 k-points, further k-points of its own for the field's response, spin-polarised): 5.0 min on 32 vCPUs (Intel Xeon).", "PBEsol+U single point, 5 runs (spin-polarised): from 17 s (16 atoms, 24 k-points, light settings) to 70 s (16 atoms, 50 k-points) on 4 vCPUs (Intel Xeon), summing to 3.2 min.", "PBEsol+U single point (16 atoms, 144 k-points, spin-polarised): 32 s on 16 vCPUs (Intel Xeon).", "PBEsol+U search for the lowest filling of the orbitals, 2 runs (16 atoms, spin-polarised, light settings): 2.4 min (12 k-points) and 2.5 min (15 k-points) on 4 vCPUs (Intel Xeon).", "PBEsol+U relaxation (16 atoms, 50 k-points, spin-polarised, 7 steps): 26 s on 16 vCPUs (Intel Xeon).", "PBEsol+U single point with band energies (8 atoms, 245 k-points, bands at 130 k-points, spin-polarised): 28 s on 16 vCPUs (Intel Xeon).", "PBEsol+U single point with band energies (8 atoms, 245 k-points, bands at 5 k-points, spin-polarised): 32 s on 4 vCPUs (Intel Xeon).", "PBEsol+U DFPT Γ-point phonons, permittivity and Born charges with their ground state (8 atoms, 144 k-points, 288-point k-mesh for the field's response in a reduced basis, 800-point k-mesh for the sum of the electric susceptibility, spin-polarised): 7.2 min on 16 vCPUs (Intel Xeon).", "Together these used 15 vCPU-hours."]}}